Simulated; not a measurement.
{"formula": "Sr5CaS6", "space_group": "C2/m", "property": "band gap under pressure", "method": {"name": "r²SCAN+rVV10, from cells of slightly less and more volume with the shape and atoms relaxed, at 0 K", "program": "dft", "known_error": "In our tests of r²SCAN on nine mostly stiff crystals without moments, the gap's dE/d ln V was on average 1.0 eV from the measured one and its dE/dP 7 meV per GPa, though a soft crystal's error per GPa can be many times that."}, "notes": ["The remaining notes are on the crystal's structure and ground state.", "The gap in r²SCAN+rVV10 is typically 20 to 30% too narrow, by our tests."], "values": {"gap_slope_with_pressure_meV_per_GPa": -37.6, "gap_slope_with_log_volume_eV": 2.09, "least_direct_gap_slope_with_log_volume_eV": 1.55, "hydrostatic_bulk_modulus_GPa": 55.5}, "structure": {"cell": {"a": 7.303, "b": 12.649, "c": 7.301, "beta": 109.48}, "sites": [["Sr", "2a", 0, 0, 0], ["Sr", "4g", 0, 0.3329, 0], ["Sr", "4h", 0, 0.1665, 0.5], ["Ca", "2d", 0, 0.5, 0.5], ["S", "4i", 0.2562, 0, 0.7451], ["S", "8j", 0.2448, 0.3371, 0.7457]], "relaxed_in": "r²SCAN+rVV10", "starting_structure": "a calculated one from the Alexandria database"}, "ground_state": {"method": "r²SCAN+rVV10", "program": "dft", "energy_above_hull_meV_per_atom": 10, "band_gap_eV": 2.82, "magnetic_order": "none"}, "notes_on_the_results": {"notes": ["With 2% less and more volume (steps of 0.02 in ln V), and the shape and atoms relaxed, the pressure changes by +1.16 and −1.06 GPa, which is a bulk modulus of 55.5 GPa. Each 1% of volume changes a by 0.33%, b by 0.34% and c by 0.33%, and the angles too.", "The r²SCAN+rVV10 gap changes by −43 meV when squeezed and by +41 meV when stretched, so dE/d ln V is 2.09 eV and dE/dP is −37.6 meV per GPa.", "The least direct gap changes by −32 meV when squeezed and by +30 meV when stretched, so its dE/d ln V is 1.55 eV and its dE/dP is −27.9 meV per GPa."]}, "run_times": {"this_property": ["r²SCAN+rVV10 relaxation in a fixed cell, 7 runs (12 atoms, 5×5×5 k-mesh): from 8 s (1 step) to 15 s (3 steps) on 16 vCPUs (AMD EPYC), summing to 85 s.", "r²SCAN+rVV10 single point with band energies, 3 runs (12 atoms, bands at 26 k-points): from 13 s (3×3×3 k-mesh) to 14 s (36 k-points) on 4 vCPUs (AMD EPYC), summing to 41 s.", "Together these used 25 vCPU-minutes."]}}